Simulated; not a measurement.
{"formula": "CaAl2O4", "space_group": "P2_1/c", "property": "phonon spectrum", "method": {"name": "harmonic phonons by finite displacements in r²SCAN", "program": "The DFT code for the forces and phonopy 4.13 for the interpolation, with our own scripts for the force constants and sums", "known_error": "In our tests of r²SCAN on insulators without moments, the highest optical frequency at Γ, without any longitudinal shift, was typically 1.3% from the measured one (91 crystals) and the entropy at 298 K 1.2% (62), with nine in ten within about 6 and 4%, but one soft polar mode was 30% too low."}, "notes": ["The force constants are from frozen waves at 8 distinct wavevectors, on a superlattice that is at least 15 Å across.", "The LO–TO splitting is from Born charges and ε∞ found by perturbation theory with r²SCAN.", "The optical frequencies at Γ are without the shift of the longitudinal modes.", "The sums over the modes are given whether or not the crystal survives to each temperature, and leave out anharmonicity and thermal expansion.", "An instability between the calculated wavevectors could be missed, as could a weak one to a uniform strain.", "The Debye temperature is that of a Debye spectrum with the same mean frequency, and can lie far from the usual one, which rests on the sound waves.", "The dispersion's lines are in the reciprocal axes of the conventional cell, and run from Γ up to the wave that doubles the primitive cell. A point with * is interpolated, which is least sure for the lowest branches, and can make a real mode imaginary. At ζ = 0 the longitudinal modes have their shift for that direction. Only the lowest and the highest modes are listed, and … stands for the rest.", "Wavevectors q are in the reciprocal axes of the conventional cell.", "The remaining notes are on the crystal's structure and ground state.", "The measured crystal that matches it was made under high pressure, and may be only metastable at normal pressure.", "A real form can lie above another if it is made at high pressure or temperature. DFT can also misrank two forms, as r²SCAN puts rutile above anatase, and hcp Co above bcc.", "The gap in r²SCAN is typically 20 to 30% too narrow, by our tests."], "caution": "The crystal's structure or ground state is in some doubt; see the notes after the results.", "values": {"has_imaginary_modes": false, "highest_frequency_cm-1": 934, "optical_frequencies_at_gamma_cm-1": [75, 88, 90, 93, 95, 99, 107, 107, 113, 115, 120, 125, 133, 135, 138, 143, 145, 153, 155, 162, 164, 165, 166, 167, 172, 175, 180, 181, 189, 190, 191, 192, 193, 194, 199, 205, 206, 206, 216, 216, 218, 219, 225, 230, 238, 247, 251, 251, 257, 258, 262, 267, 272, 275, 276, 277, 277, 284, 287, 290, 292, 296, 296, 299, 299, 305, 309, 313, 315, 317, 322, 341, 342, 348, 351, 351, 358, 366, 367, 373, 374, 380, 392, 393, 403, 406, 409, 430, 430, 431, 432, 444, 444, 445, 448, 457, 464, 465, 471, 473, 479, 520, 527, 529, 542, 542, 551, 565, 571, 573, 579, 582, 609, 612, 628, 634, 636, 639, 651, 658, 658, 665, 667, 667, 679, 695, 699, 699, 711, 721, 734, 736, 749, 752, 757, 760, 761, 773, 775, 775, 776, 785, 788, 791, 795, 808, 811, 815, 823, 823, 834, 840, 844, 852, 853, 857, 861, 864, 869, 870, 875, 878, 879, 883, 893], "highest_longitudinal_frequency_at_gamma_cm-1": 934, "frequencies_at_zone_boundary_cm-1": {"q = (0, 0, 1/2)": [56, 56, 67, 67, 94, 94, 99, 99, 103, 103, 115, 115, 126, 126, 132, 132, 137, 137, 140, 140, 150, 150, 154, 154, 163, 163, 167, 167, 175, 175, 183, 183, 191, 191, 192, 192, 199, 199, 205, 205, 218, 218, 220, 220, 222, 222, 231, 231, 251, 251, 253, 253, 261, 261, 262, 262, 267, 267, 272, 272, 278, 278, 287, 287, 288, 288, 305, 305, 314, 314, 320, 320, 339, 339, 341, 341, 346, 346, 367, 367, 369, 369, 388, 388, 392, 392, 395, 395, 403, 403, 422, 422, 434, 434, 440, 440, 456, 456, 464, 464, 466, 466, 477, 477, 525, 525, 534, 534, 551, 551, 560, 560, 588, 588, 596, 596, 609, 609, 629, 629, 647, 647, 659, 659, 667, 667, 675, 675, 707, 707, 713, 713, 722, 722, 750, 750, 757, 757, 773, 773, 775, 775, 784, 784, 787, 787, 793, 793, 808, 808, 819, 819, 836, 836, 838, 838, 848, 848, 864, 864, 871, 871, 873, 873, 891, 891, 904, 904], "q = (0, 1/2, 0)": [57, 57, 75, 75, 93, 93, 102, 102, 109, 109, 119, 119, 126, 126, 132, 132, 136, 136, 153, 153, 155, 155, 161, 161, 169, 169, 177, 177, 183, 183, 185, 185, 186, 186, 196, 196, 204, 204, 209, 209, 212, 212, 218, 218, 223, 223, 230, 230, 238, 238, 246, 246, 254, 254, 260, 260, 268, 268, 277, 277, 279, 279, 291, 291, 293, 293, 302, 302, 308, 308, 315, 315, 335, 335, 341, 341, 351, 351, 363, 363, 373, 373, 377, 377, 390, 390, 397, 397, 402, 402, 410, 410, 434, 434, 444, 444, 457, 457, 462, 462, 464, 464, 481, 481, 526, 526, 531, 531, 555, 555, 571, 571, 577, 577, 587, 587, 629, 629, 638, 638, 649, 649, 662, 662, 679, 679, 684, 684, 690, 690, 705, 705, 717, 717, 739, 739, 758, 758, 763, 763, 776, 776, 779, 779, 782, 782, 801, 801, 814, 814, 823, 823, 824, 824, 844, 844, 856, 856, 857, 857, 874, 874, 876, 876, 888, 888, 906, 906], "q = (1/2, 0, 0)": [63, 79, 79, 84, 85, 86, 92, 107, 109, 112, 114, 115, 118, 123, 130, 134, 134, 138, 139, 148, 152, 153, 155, 164, 164, 166, 173, 174, 177, 177, 179, 183, 186, 190, 190, 191, 199, 200, 203, 209, 210, 210, 211, 212, 216, 217, 220, 220, 245, 246, 250, 250, 257, 257, 258, 266, 268, 270, 274, 278, 282, 283, 288, 291, 295, 297, 302, 311, 312, 315, 325, 325, 335, 336, 341, 342, 348, 351, 358, 366, 367, 375, 376, 381, 393, 395, 398, 400, 407, 417, 421, 426, 437, 439, 442, 443, 451, 452, 459, 460, 465, 472, 478, 481, 527, 531, 533, 537, 545, 551, 556, 566, 589, 590, 590, 593, 611, 618, 621, 639, 649, 655, 655, 658, 659, 671, 671, 679, 702, 706, 712, 715, 719, 726, 736, 738, 751, 755, 758, 759, 773, 775, 775, 775, 791, 793, 799, 802, 803, 815, 819, 823, 826, 830, 832, 838, 851, 853, 860, 861, 867, 868, 874, 878, 891, 898, 913, 920], "q = (1/2, 1/2, 1/2)": [74, 74, 84, 84, 95, 95, 104, 104, 118, 118, 123, 123, 130, 130, 138, 138, 143, 143, 153, 153, 158, 158, 162, 162, 168, 168, 175, 175, 180, 180, 186, 186, 187, 187, 193, 193, 199, 199, 200, 200, 208, 208, 214, 214, 215, 215, 219, 219, 236, 236, 237, 237, 252, 252, 253, 253, 266, 266, 269, 269, 282, 282, 284, 284, 299, 299, 301, 301, 312, 312, 321, 321, 328, 328, 343, 343, 352, 352, 370, 370, 378, 378, 382, 382, 394, 394, 395, 395, 416, 416, 423, 423, 428, 428, 446, 446, 449, 449, 465, 465, 469, 469, 483, 483, 534, 534, 540, 540, 543, 543, 555, 555, 588, 588, 607, 607, 608, 608, 627, 627, 650, 650, 662, 662, 669, 669, 678, 678, 703, 703, 711, 711, 719, 719, 733, 733, 757, 757, 759, 759, 780, 780, 780, 780, 787, 787, 800, 800, 809, 809, 816, 816, 827, 827, 840, 840, 843, 843, 850, 850, 872, 872, 889, 889, 899, 899, 912, 912], "q = (1/2, 0, 1/2)": [74, 74, 82, 82, 96, 96, 101, 101, 110, 110, 114, 114, 125, 125, 127, 127, 139, 139, 143, 143, 153, 153, 160, 160, 164, 164, 174, 174, 184, 184, 186, 186, 188, 188, 192, 192, 198, 198, 203, 203, 208, 208, 209, 209, 221, 221, 227, 227, 230, 230, 242, 242, 248, 248, 254, 254, 263, 263, 272, 272, 281, 281, 293, 293, 295, 295, 304, 304, 315, 315, 324, 324, 345, 345, 348, 348, 348, 348, 367, 367, 368, 368, 388, 388, 396, 396, 399, 399, 414, 414, 426, 426, 432, 432, 439, 439, 448, 448, 458, 458, 472, 472, 483, 483, 532, 532, 536, 536, 546, 546, 558, 558, 589, 589, 599, 599, 609, 609, 622, 622, 647, 647, 661, 661, 669, 669, 672, 672, 687, 687, 722, 722, 734, 734, 740, 740, 757, 757, 762, 762, 775, 775, 780, 780, 785, 785, 804, 804, 805, 805, 817, 817, 828, 828, 832, 832, 848, 848, 865, 865, 869, 869, 870, 870, 904, 904, 913, 913], "q = (1/2, 1/2, 0)": [77, 77, 96, 96, 98, 98, 105, 105, 110, 110, 114, 114, 124, 124, 130, 130, 139, 139, 147, 147, 152, 152, 163, 163, 165, 165, 180, 180, 185, 185, 186, 186, 190, 190, 194, 194, 200, 200, 203, 203, 207, 207, 210, 210, 223, 223, 229, 229, 232, 232, 238, 238, 251, 251, 258, 258, 271, 271, 276, 276, 283, 283, 287, 287, 292, 292, 309, 309, 311, 311, 316, 316, 332, 332, 338, 338, 355, 355, 361, 361, 375, 375, 382, 382, 388, 388, 400, 400, 411, 411, 419, 419, 424, 424, 443, 443, 457, 457, 460, 460, 473, 473, 481, 481, 527, 527, 536, 536, 556, 556, 558, 558, 584, 584, 600, 600, 613, 613, 644, 644, 648, 648, 665, 665, 671, 671, 680, 680, 697, 697, 703, 703, 717, 717, 725, 725, 756, 756, 762, 762, 774, 774, 783, 783, 787, 787, 796, 796, 808, 808, 824, 824, 829, 829, 838, 838, 844, 844, 865, 865, 870, 870, 874, 874, 901, 901, 913, 913], "q = (0, 1/2, 1/2)": [78, 78, 91, 91, 97, 97, 98, 98, 112, 112, 117, 117, 123, 123, 124, 124, 136, 136, 146, 146, 157, 157, 160, 160, 171, 171, 175, 175, 180, 180, 186, 186, 191, 191, 195, 195, 202, 202, 207, 207, 217, 217, 221, 221, 224, 224, 228, 228, 234, 234, 248, 248, 252, 252, 252, 252, 264, 264, 274, 274, 283, 283, 291, 291, 292, 292, 296, 296, 306, 306, 309, 309, 335, 335, 335, 335, 359, 359, 359, 359, 381, 381, 385, 385, 392, 392, 399, 399, 411, 411, 417, 417, 432, 432, 443, 443, 455, 455, 459, 459, 471, 471, 472, 472, 529, 529, 530, 530, 562, 562, 570, 570, 574, 574, 584, 584, 632, 632, 633, 633, 644, 644, 647, 647, 679, 679, 681, 681, 698, 698, 709, 709, 734, 734, 737, 737, 756, 756, 762, 762, 780, 780, 780, 780, 788, 788, 799, 799, 812, 812, 819, 819, 829, 829, 835, 835, 849, 849, 853, 853, 881, 881, 883, 883, 890, 890, 901, 901]}, "dispersion_cm-1": {"(ζ, 0, 0)": {"ζ = 0": [0, 0, 0, 75, 88, 90, 93, 95, 100, 107, 112, 115, 120, 123, 125, 133, 135, "…", 877, 879, 883, 892, 934], "ζ = 1/4*": [40, 45, 61, 78, 83, 93, 95, 102, 102, 108, 113, 115, 120, 125, 128, "…", 876, 887, 892, 900, 930], "ζ = 1/2": [63, 79, 79, 84, 85, 86, 92, 107, 109, 112, 114, 115, 118, 123, 130, 134, 134, "…", 878, 891, 898, 913, 920]}, "(0, ζ, 0)": {"ζ = 0": [0, 0, 0, 75, 88, 90, 94, 95, 99, 107, 107, 113, 115, 120, 125, 133, 138, "…", 875, 875, 879, 882, 893, 919], "ζ = 1/4*": [32, 40, 66, 76, 89, 89, 94, 97, 104, 110, 117, 117, 125, 126, 127, "…", 878, 883, 886, 894, 916], "ζ = 1/2": [57, 57, 75, 75, 93, 93, 102, 102, 109, 109, 119, 119, 127, 127, 132, 132, 136, 136, 153, 153, 155, 155, 161, 161, 169, 169, 177, 177, 183, 183, "…", 857, 857, 874, 874, 876, 876, 888, 888, 906, 906]}, "(0, 0, ζ)": {"ζ = 0": [0, 0, 0, 75, 88, 90, 93, 95, 100, 107, 108, 115, 115, 120, 125, 133, 135, "…", 877, 879, 883, 892, 916], "ζ = 1/4*": [30, 34, 64, 77, 84, 91, 96, 98, 101, 103, 110, 111, 121, 123, 128, "…", 875, 886, 890, 892, 913], "ζ = 1/2": [56, 56, 67, 67, 93, 93, 99, 99, 103, 103, 115, 115, 126, 126, 132, 132, 137, 137, 140, 140, 150, 150, 154, 154, 163, 163, 167, 167, 175, 175, "…", 864, 864, 871, 871, 873, 873, 891, 891, 904, 904]}}, "density_of_states": {"bin_width_cm-1": 50, "percent_of_modes": [0, 4, 8, 10, 9, 9, 6, 6, 5, 5, 3, 4, 4, 5, 4, 7, 6, 5, 1]}, "mean_frequency_cm-1": 440, "mean_frequency_by_element_cm-1": {"Ca": 199, "Al": 487, "O": 477}, "debye_temperature_of_the_mean_frequency_K": 844, "widest_gap_cm-1": 35, "branch_groups": [{"branches": 104, "range_cm-1": [0, 485], "kinetic_energy_percent": {"O": 52, "Al": 25, "Ca": 23}}, {"branches": 64, "range_cm-1": [520, 934], "kinetic_energy_percent": {"O": 65, "Al": 35}}], "zero_point_energy_meV_per_atom": 81.9, "vibrational_free_energy_meV_per_atom": {"50 K": 82, "100 K": 81, "200 K": 74, "298 K": 60, "600 K": -14, "1000 K": -165}, "vibrational_entropy_J_per_K_mol_atoms": {"50 K": 0.8, "100 K": 3.6, "200 K": 10.1, "298 K": 16.1, "600 K": 30.1, "1000 K": 42.0}, "isochoric_heat_capacity_J_per_K_mol_atoms": {"50 K": 2.0, "100 K": 6.4, "200 K": 12.9, "298 K": 17.1, "600 K": 22.2, "1000 K": 23.9}, "isochoric_specific_heat_at_298_K_J_per_g_K": 0.757, "mean_on_site_force_constant_N_per_m": {"Ca": 116, "Al": 469, "O": 275}, "rms_displacement_along_one_axis_at_298_K_Å": {"Ca": 0.093, "Al": 0.071, "O": 0.092}, "rms_displacement_along_one_axis_at_0_K_Å": {"Ca": 0.051, "Al": 0.044, "O": 0.058}, "rms_displacement_by_axis_at_298_K_Å": {"Ca": {"a": 0.092, "b": 0.095, "c": 0.093}, "Al": {"a": 0.076, "b": 0.069, "c": 0.068}, "O": {"a": 0.097, "b": 0.09, "c": 0.09}}}, "measured": ["Measured: heat capacity 120.8 J/(mol K), or 17.26 J/(K·mol of atoms) (298.15 K).", "Measured: heat capacity 120.8 J/(mol K) (298.15 K).", "Measured: heat capacity 17.23 J/(K·mol of atoms) (298 K).", "Measured: standard entropy 114.22 J/(mol K) (298 K).", "Measured: standard entropy 27.25 cal/(mol K), or 16.29 J/(K·mol of atoms) (298 K).", "Measured: standard entropy 114 J/(mol K) (298 K)."], "structure": {"cell": {"a": 7.937, "b": 8.604, "c": 10.274, "beta": 94.99}, "sites": [["Ca", "4e", 0.0008, 0.2141, 0.128], ["Ca", "4e", 0.4653, 0.2413, 0.1461], ["Al", "4e", 0.1787, 0.5559, 0.1388], ["Al", "4e", 0.2255, 0.0591, 0.3682], ["Al", "4e", 0.2934, 0.6081, 0.6162], ["Al", "4e", 0.304, 0.0976, 0.8901], ["O", "4e", 0.0212, 0.5156, 0.8301], ["O", "4e", 0.151, 0.7424, 0.0726], ["O", "4e", 0.2147, 0.0654, 0.0393], ["O", "4e", 0.23, 0.2442, 0.2921], ["O", "4e", 0.2712, 0.0777, 0.5376], ["O", "4e", 0.2844, 0.5752, 0.2974], ["O", "4e", 0.3495, 0.5665, 0.7824], ["O", "4e", 0.4886, 0.6578, 0.5612]], "relaxed_in": "r²SCAN", "starting_structure": "a measured one from the Crystallography Open Database"}, "ground_state": {"method": "r²SCAN", "program": "dft", "energy_above_hull_meV_per_atom": 10, "magnetic_order": "none"}, "notes_on_the_results": {"notes": ["The zone's boundary is listed only where a wave doubles the cell. The softest mode there has 39% of its kinetic energy on O, 33% on Ca and 28% on Al.", "The remaining notes are on the crystal's structure and ground state.", "The crystal lies 10 meV per atom above another structure of this formula, one from the Materials Project in space group P2_1/m."]}, "run_times": {"this_property": ["r²SCAN single point, 386 runs: from 15 s (56 atoms, 16 k-points) to 63 s (112 atoms, 2×2×2 k-mesh) on 16 vCPUs, summing to 3.5 h.", "r²SCAN DFPT permittivity and Born charges with their ground state (56 atoms, 18 k-points, further k-points of its own for the field's response): 51 s on 16 vCPUs (AMD EPYC).", "phonopy, phonon spectrum and thermal properties from given force constants (56 atoms): 51 s on 4 vCPUs (Intel Xeon).", "phonopy, phonon density of states from given force constants (56 atoms): 7 s on 4 vCPUs (Intel Xeon).", "phonopy, phonon dispersion from given force constants (56 atoms): 3 s on 4 vCPUs (Intel Xeon).", "Together these used 56 vCPU-hours."]}}